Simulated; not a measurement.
{"formula": "Hg(IO3)2", "space_group": "P2_1", "property": "electronic permittivity and Born charges", "method": {"name": "HSE06 perturbation theory, with the ions held, on the structure from r²SCAN+rVV10", "program": "dft", "known_error": "In our tests of HSE06 on 19 crystals without moments, the electronic permittivity was typically 2% from the measured one, and at worst 35% too low."}, "notes": ["The indices and the reflectance, at normal incidence, hold well below the gap and above the vibrations, and the polarisability is by Clausius and Mossotti's relation. A single permittivity is a mean over directions, and the single index and the reflectance follow from the mean electronic permittivity. The principal indices are listed lowest first, and the birefringence is their spread.", "Tensors have x along a and y in the plane of a and b, and a Born tensor is that of the atom at its site's listed position, with a row for each direction of the field. An element's sites are numbered in the structure's order.", "The structure's stability wasn't tested in HSE06.", "The values leave out spin–orbit coupling.", "The remaining notes are on the crystal's structure and ground state.", "The gap in r²SCAN+rVV10 is typically 20 to 30% too narrow, by our tests."], "values": {"electronic_permittivity": 4.15, "refractive_index": 2.04, "principal_refractive_indices": [1.993, 2.032, 2.086], "birefringence": 0.093, "reflectance_below_the_gap": 0.117, "electronic_polarisability_Å3_per_formula_unit": 17.0, "electronic_permittivity_tensor": [[4.02, 0, 0.07], [0, 4.35, 0], [0.07, 0, 4.08]], "born_charges_e": [{"site": "Hg", "mean": 2.79, "tensor": [[3.14, 0.32, 0.11], [-0.08, 2.78, -0.36], [0, -0.07, 2.46]]}, {"site": "I1", "mean": 4.22, "tensor": [[4.37, 0.87, 0.23], [0.96, 4.01, -0.18], [0.51, -0.24, 4.3]]}, {"site": "I2", "mean": 4.49, "tensor": [[3.32, 0.12, 0.17], [0.52, 5.62, 0.49], [-0.23, 0.68, 4.52]]}, {"site": "O1", "mean": -1.71, "tensor": [[-2.18, 1.03, 0.01], [0.88, -1.75, 0.25], [-0.64, 0.8, -1.21]]}, {"site": "O2", "mean": -1.92, "tensor": [[-1.78, -0.53, -0.49], [-1.27, -2.34, -0.11], [-0.55, 0.06, -1.63]]}, {"site": "O3", "mean": -1.93, "tensor": [[-1.88, 0.54, 0.22], [0.11, -1.86, 1.16], [0.36, 0.59, -2.05]]}, {"site": "O4", "mean": -2.02, "tensor": [[-1.63, 0.21, 0.3], [0.33, -1.87, -0.1], [0.97, -0.45, -2.55]]}, {"site": "O5", "mean": -1.9, "tensor": [[-1.32, -0.45, 0.4], [0.07, -2.32, 0.88], [0.02, 0.99, -2.05]]}, {"site": "O6", "mean": -2.03, "tensor": [[-2.04, 1.15, -0.94], [0.6, -2.26, 0.95], [-0.44, 0.7, -1.78]]}]}, "structure": {"cell": {"a": 5.707, "b": 5.616, "c": 8.915, "beta": 102.88}, "sites": [["Hg", "2a", 0.0792, 0, 0.1724], ["I", "2a", 0.2741, 0.4816, 0.5724], ["I", "2a", 0.4355, 0.5209, 0.1526], ["O", "2a", 0.0355, 0.6902, 0.5812], ["O", "2a", 0.1688, 0.3369, 0.0686], ["O", "2a", 0.2294, 0.3216, 0.7449], ["O", "2a", 0.3109, 0.6704, 0.3022], ["O", "2a", 0.3375, 0.7552, 0.0113], ["O", "2a", 0.4714, 0.1718, 0.3402]], "relaxed_in": "r²SCAN+rVV10", "starting_structure": "a measured one from the Crystallography Open Database"}, "ground_state": {"method": "r²SCAN+rVV10", "program": "dft", "energy_above_hull_meV_per_atom": 0, "magnetic_order": "none"}, "run_times": {"this_property": ["HSE06 single point (18 atoms, 12 k-points): 20 s on 16 vCPUs (Intel Xeon).", "HSE06 DFPT permittivity and Born charges with their ground state (18 atoms, 12 k-points, further k-points of its own for the field's response): 1.8 min on 16 vCPUs (Intel Xeon).", "Together these used 34 vCPU-minutes."]}}